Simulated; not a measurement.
{"formula": "K2NiAs2", "space_group": "Cmcm", "property": "Seebeck coefficient against doping and temperature", "of": {"carriers": "electrons"}, "method": {"name": "Boltzmann equation at a constant relaxation time, on r²SCAN's bands with spin–orbit coupling and without rVV10", "program": "The DFT code and BoltzTraP2 26.3.1", "known_error": "In our tests on 18 doped crystals with gaps under 1 eV in r²SCAN, it missed 76 measured coefficients by 24 μV/K in the median, and nine in ten by under 100."}, "notes": ["BoltzTraP2 interpolated the bands from 637 k-points that symmetry leaves distinct, and misses further points near the edges by about 1 meV.", "The undoped values hang on the gap, and the coefficient above all on the assumption that electrons and holes have the same relaxation time.", "Each mass is that of one parabolic band with as many electrons and the same conductivity or Seebeck coefficient. Those are of the electrons alone, and count the undoped crystal's own among them.", "While one sign of carrier conducts, the coefficient depends on how the relaxation time changes with energy, and not on its length. The second set of values has scattering in proportion to the density of states, which in doped crystals missed measurements by more, nearly always falling short, and sometimes had the wrong sign.", "Doping only moves the Fermi level in the static crystal's bands, which is crude at 10²¹ per cm³. Phonon drag and polarons are left out, and whether the crystal can be so doped or so heated isn't calculated."], "caution": "Some of these results are doubtful; see the notes after them.", "values": {"net_doping_per_cm3": [1e+18, 1e+19, 1e+20, 1e+21], "seebeck_coefficient_microvolt_per_K": {"300 K": [-506, -319, -139, -65], "600 K": [-221, -281, -246, -110], "900 K": [-155, -168, -233, -143]}, "seebeck_coefficient_with_scattering_by_density_of_states_microvolt_per_K": {"300 K": [-476, -282, -83, 4], "600 K": [-275, -275, -158, -24], "900 K": [-156, -161, -170, -63]}, "seebeck_coefficient_by_axis_microvolt_per_K": {"a": {"300 K": [-514, -319, -139, -65], "600 K": [-419, -389, -249, -110], "900 K": [-349, -344, -292, -142]}, "b": {"300 K": [-549, -372, -243, -85], "600 K": [-392, -423, -340, -163], "900 K": [-352, -358, -367, -232]}, "c": {"300 K": [-445, -317, -135, -60], "600 K": [236, 111, -208, -104], "900 K": [212, 200, 43, -131]}}, "conductivity_over_relaxation_time_1e18_per_ohm_m_s": {"300 K": [0.09, 0.87, 8.0, 40], "600 K": [0.93, 1.2, 5.6, 37], "900 K": [3.8, 3.9, 5.9, 33]}, "conductivity_over_relaxation_time_by_axis_1e18_per_ohm_m_s": {"a": {"300 K": [0.23, 2.3, 21, 110], "600 K": [1.9, 2.8, 15, 98], "900 K": [7.2, 7.8, 14, 87]}, "b": {"300 K": [0.0012, 0.012, 0.13, 1.9], "600 K": [0.023, 0.031, 0.17, 1.9], "900 K": [0.14, 0.15, 0.26, 2.1]}, "c": {"300 K": [0.033, 0.31, 2.8, 12], "600 K": [0.84, 0.77, 1.9, 11], "900 K": [3.9, 3.8, 3.2, 10]}}, "undoped_seebeck_coefficient_microvolt_per_K": {"300 K": -399, "600 K": -212, "900 K": -153}, "undoped_seebeck_coefficient_with_scattering_by_density_of_states_microvolt_per_K": {"300 K": -593, "600 K": -274, "900 K": -155}, "undoped_seebeck_coefficient_by_axis_microvolt_per_K": {"a": {"300 K": -672, "600 K": -423, "900 K": -350}, "b": {"300 K": -410, "600 K": -387, "900 K": -351}, "c": {"300 K": 310, "600 K": 248, "900 K": 213}}, "undoped_conductivity_over_relaxation_time_1e18_per_ohm_m_s": {"300 K": 0.017, "600 K": 0.91, "900 K": 3.8}, "undoped_conductivity_over_relaxation_time_by_axis_1e18_per_ohm_m_s": {"a": {"300 K": 0.037, "600 K": 1.9, "900 K": 7.2}, "b": {"300 K": 0.00024, "600 K": 0.022, "900 K": 0.14}, "c": {"300 K": 0.014, "600 K": 0.86, "900 K": 3.9}}, "undoped_carriers_of_each_sign_per_cm3": {"300 K": 1.6e+17, "600 K": 1.2e+19, "900 K": 6.4e+19}, "fermi_level_above_the_conduction_band_bottom_eV": {"300 K": [-0.1, -0.04, 0.05, 0.17], "600 K": [-0.13, -0.11, -0.01, 0.15], "900 K": [-0.13, -0.12, -0.07, 0.12]}, "conductivity_mass_in_electron_masses": {"300 K": [0.32, 0.33, 0.35, 0.7], "600 K": [0.47, 0.48, 0.51, 0.76], "900 K": [0.66, 0.66, 0.67, 0.85]}, "seebeck_mass_in_electron_masses": {"300 K": [1.2, 1.2, 1.2, 2.2], "600 K": [1.5, 1.5, 1.6, 2.0], "900 K": [1.8, 1.8, 1.8, 1.9]}, "highest_power_factor_over_relaxation_time_1e10_W_per_m_K2_s": {"300 K": 17, "600 K": 47, "900 K": 68}, "doping_at_that_power_factor_per_cm3": {"300 K": 7e+20, "600 K": 6e+20, "900 K": 8e+20}, "seebeck_coefficient_at_that_power_factor_microvolt_per_K": {"300 K": -74, "600 K": -136, "900 K": -158}, "with_a_coefficient_of_at_least_100_microvolt_per_K": {"highest_power_factor_over_relaxation_time_1e10_W_per_m_K2_s": {"300 K": 16}, "doping_at_that_power_factor_per_cm3": {"300 K": 2e+20}, "seebeck_coefficient_at_that_power_factor_microvolt_per_K": {"300 K": -100}}, "gap_of_these_bands_eV": 0.35}, "structure": {"cell": {"a": 6.54, "b": 13.788, "c": 5.689}, "sites": [["K", "4c", 0, 0.2073, 0.25], ["K", "4c", 0, 0.5914, 0.25], ["Ni", "4a", 0, 0, 0], ["As", "8g", 0.185, 0.8978, 0.25]], "relaxed_in": "r²SCAN+rVV10", "starting_structure": "a measured one from the Crystallography Open Database"}, "ground_state": {"method": "r²SCAN+rVV10", "program": "dft", "energy_above_hull_meV_per_atom": 0, "magnetic_order": "none"}, "notes_on_the_results": {"notes": ["The undoped crystal's own electrons and holes change the coefficient by 10 μV/K or more up to 10¹⁸ per cm³ at 300 K, up to 10¹⁹ at 600 K and up to 10²⁰ at 900 K, and the second set's often at heavier doping and lower temperature too. Those values hang on the gap, and on giving electrons and holes the same relaxation time. r²SCAN usually makes a gap too narrow. HSE06 gives these bands a gap of 1.41 eV.", "The bands have a gap of 0.35 eV, against a gap of 0.35 eV without spin–orbit coupling.", "Within 0.3 eV of their bottom, the conduction bands have minima at the zone-boundary point k = (0.5, 0.5, 0) (one valley), at a point near k = (0.53, 0, 0.32) (4 valleys, 0.10 eV higher) and at a point near k = (0.5, 0.03, 0.15) (2 valleys, 0.17 eV higher). Here k is in the reciprocal axes of the conventional cell. Valleys with a barrier of under 15 meV between them count as one.", "The values without an axis are for grains of all orientations side by side. It can conduct under 5% as well along b as it does at best, so the coefficient there is of little use, and a few carriers of the other sign can set it.", "The highest power factor is sought among the dopings of 10¹⁷ to 10²¹ per cm³ that give the coefficient the carriers' own sign, and leave the Fermi level within 0.5 eV of the gap. At 300 K its coefficient is under 100 μV/K in size, so the carriers' own conduction of heat would leave a poor thermoelectric.", "The remaining notes are on the crystal's structure and ground state.", "In r²SCAN+rVV10, a gap as narrow as this crystal's is often half the real one, or less."]}, "run_times": {"this_property": ["r²SCAN single point, 2 runs (10 atoms): 5 s (32 k-points) and 11 s (160 k-points) on 4 vCPUs (AMD EPYC).", "r²SCAN single point with band energies (10 atoms, 96 k-points, bands at 95 k-points): 9 s on 16 vCPUs (AMD EPYC).", "r²SCAN single point with band energies (10 atoms, 96 k-points, bands at 12 k-points): 9 s on 4 vCPUs (AMD EPYC).", "r²SCAN+SOC single point with band energies, 4 runs (10 atoms, 96 k-points): from 14 s (bands at 36 k-points) to 2.0 min (bands at 236 k-points) on 16 vCPUs, summing to 3.9 min.", "BoltzTraP2, band interpolation and Boltzmann transport (10 atoms, 10 bands, 637 irreducible k-points): 24 s on 4 vCPUs (AMD EPYC).", "BoltzTraP2, band interpolation and search for valleys (10 atoms, 10 bands, 637 irreducible k-points): 19 s on 4 vCPUs (AMD EPYC).", "Together these used 69 vCPU-minutes."]}}